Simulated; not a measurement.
{"formula": "V2CrGa", "space_group": "Ama2", "property": "magnetocrystalline anisotropy and orbital moments", "method": {"name": "r²SCAN with spin–orbit coupling, in the projected form, by second variation, summed by tetrahedra, without the spins' canting", "program": "dft", "known_error": "On 20 ferromagnetic metals in our tests, given their measured structures and orders, it had the measured easy direction for 16 and the anisotropy constant within a factor of two for 10, but another order can reverse its sign. r²SCAN has no unique form for spins that can tilt. On 60 random magnets with small cells, in the DFT code but with smearing, older PAW data and coarser k-meshes, the spin–orbit part in its multicollinear form, which we trust less, differed from the projected form's by a median of 21%, and had the other sign for 6."}, "notes": ["The anisotropy is for 0 K, and includes the dipolar energy. We haven't tested the orbital moments against measurements.", "The remaining notes are on the crystal's structure and ground state.", "r²SCAN can give a metal moments that are too large, or that the real one lacks, and can choose the wrong order.", "r²SCAN's large moments on V made several metals' volumes over 5% too large in our tests."], "caution": "The crystal's structure or ground state is in some doubt; see the notes after the results.", "values": {"anisotropy_constant_MJ_per_m3": 0.15, "anisotropy_energy_meV_per_magnetic_atom": 0.017, "easy_axis": "[1 −0.10 0]", "hard_axis": "c", "direction_is_clear_of_the_k_point_error": true, "spin_magnetisation_T": 0.11, "orbital_moments_μB": {"spins along [1 −0.10 0]": {"V1": -0.022, "V2": -0.02, "Cr": -0.011}, "spins along [0.20 1 0]": {"V1": -0.017, "V2": -0.022, "Cr": -0.012}}}, "structure": {"cell": {"a": 4.792, "b": 6.826, "c": 6.808}, "sites": [["V", "4a", 0, 0, 0], ["V", "4b", 0.25, 0.1267, 0.377], ["Cr", "4b", 0.25, 0.3685, 0.1206], ["Ga", "4b", 0.25, 0.2476, 0.7481]], "relaxed_in": "r²SCAN", "starting_structure": "a calculated one from the Open Quantum Materials Database"}, "ground_state": {"method": "r²SCAN", "program": "dft", "energy_above_hull_meV_per_atom": null, "magnetic_order": "ferrimagnetic"}, "notes_on_the_results": {"notes": ["In the calculated order, spins are opposed in all of the V1–V1 pairs at 2.40 Å and in all of the Cr–V2 pairs at 2.40 Å. An element's sites are numbered as they come in the structure. The real crystal's pattern can be another.", "Spin–orbit coupling is added to the collinear state by second variation. In r²SCAN the spin moments within atomic spheres are V1 1.22 and −1.37; V2 −1.64; Cr 2.44 μB. The magnetic atoms are taken to be those of V1, V2 and Cr.", "The easiest direction is [1 −0.10 0]. Spins along [0.20 1 0] cost 0.0174 meV per magnetic atom more, and along c, the hardest, 0.0398. The barrier between the first two is K = 0.151 MJ/m³, to within about 0.021 from the k-points and how they are summed. The order has less symmetry than the crystal, and these directions are for one of its domains.", "In meV per magnetic atom, the energy along [0.20 1 0] less that along [1 −0.10 0] is made of +0.0095 from spin–orbit coupling in second variation with smearing, +0.0007 from removing the smearing and +0.0073 from the dipolar fields between the atoms (without a sample's shape). Half the change in each element's spin–orbit energy is V −0.0034, Cr +0.0113, Ga +0.0015. That splits what two elements cause together equally between them, and would add up to the first part if second order were exact.", "Orbital moments are means over a site's atoms, projected on orthogonalised (Löwdin) atomic orbitals, in second variation, and positive where parallel to the atom's spin.", "The anisotropy field 2|K|/M would be 3.50 T and the hardness 4.02, but no field, magnetic hardness or energy product is given as a value where μ₀M is under 0.2 T.", "The dipolar part is summed over the spin density of the run without spin–orbit coupling. It leaves out each atom's field on itself, taking an atom to be all the points that lie nearest to it. With touching spheres as the atoms, it would be +0.0080 meV per magnetic atom, in place of +0.0073.", "In its projected form, r²SCAN sees the spin density only along the direction that is being tested, so a tilt of the spins away from that direction has no exchange field. Symmetry lets the spins cant when they lie along some of these directions. The projected form leaves out the energy of that canting, which can exceed the whole anisotropy, and reverse its sign.", "The finest k-mesh has 3,240 points. The directions' energies are summed on it by tetrahedra, which have no smearing but converge more slowly with the k-mesh. The density, the spin and orbital moments and the elements' shares have a Gaussian smearing of 0.1 eV. The PAW data and the cutoff, of 528 eV, are the defaults of the DFT code.", "The remaining notes are on the crystal's structure and ground state.", "In its magnetic order, a distortion shifts atoms by up to 0.04 Å, which is averaged out in the structure that is given.", "The energy above the hull isn't given."]}, "run_times": {"this_property": ["r²SCAN single point (8 atoms, 405 k-points, spin-polarised): 57 s on 4 vCPUs (Intel Xeon).", "NumPy and SciPy, dipolar sum over the spin density: 5 s on 4 vCPUs (Intel Xeon).", "r²SCAN single point with force-theorem magnetic anisotropy, continued from the converged state (8 atoms, 405 k-points, 3,240-point k-mesh for the non-self-consistent bands, spin-polarised): 11 min on 4 vCPUs (Intel Xeon).", "Together these used 48 vCPU-minutes."]}}